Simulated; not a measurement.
{"formula": "Pb2O3", "space_group": "P2_1/c", "property": "Raman spectrum", "method": {"name": "harmonic modes at Γ, from force constants, Born charges and Raman tensors by perturbation theory in r²SCAN, with Placzek's formula for a powder's areas at 532 nm and 300 K, off resonance", "program": "The DFT code, with our own scripts for the modes, their symmetries and their areas", "known_error": "In our tests on 40 insulators, half of 110 measured Raman lines were met within 1.4%, and nine in ten within 7%; the line of largest area was the one that is measured strongest in 8 of 10 crystals (whose spectra we took from memory), and no efficiency was set against a measured one."}, "notes": ["Strongest means of largest area. Widths aren't calculated, and a narrow line may stand taller.", "Only a few kinds of bond are examined in naming a mode's motion, so it may also stretch others.", "The vibrations are calculated without spin–orbit coupling, which can shift them with such heavy atoms.", "The remaining notes are on the crystal's structure and ground state.", "The gap in r²SCAN is typically 20 to 30% too narrow, by our tests."], "caution": "Some of these results are doubtful; see the notes after them.", "values": {"lines_allowed_by_symmetry": 30, "strongest_line_cm-1": 527, "strongest_line_percent_of_area": 33, "strongest_line_efficiency_1e-9_per_cm_per_sr": 3200, "total_efficiency_1e-9_per_cm_per_sr": 9900, "lines": [{"frequency_cm-1": 41, "symmetry": "Bg", "area_percent_of_strongest": null, "kinetic_energy_and_motion": "Pb 97%"}, {"frequency_cm-1": 53, "symmetry": "Ag", "area_percent_of_strongest": 4, "kinetic_energy_and_motion": "Pb 99%"}, {"frequency_cm-1": 68, "symmetry": "Ag", "area_percent_of_strongest": 41, "kinetic_energy_and_motion": "Pb 97%"}, {"frequency_cm-1": 72, "symmetry": "Ag", "area_percent_of_strongest": 25, "kinetic_energy_and_motion": "Pb 95%"}, {"frequency_cm-1": 74, "symmetry": "Bg", "area_percent_of_strongest": 4, "kinetic_energy_and_motion": "Pb 90%"}, {"frequency_cm-1": 91, "symmetry": "Ag", "area_percent_of_strongest": 3, "kinetic_energy_and_motion": "Pb 97%"}, {"frequency_cm-1": 93, "symmetry": "Bg", "area_percent_of_strongest": 9, "kinetic_energy_and_motion": "Pb 96%"}, {"frequency_cm-1": 106, "symmetry": "Bg", "area_percent_of_strongest": 3, "kinetic_energy_and_motion": "Pb 92%"}, {"frequency_cm-1": 123, "symmetry": "Ag", "area_percent_of_strongest": 9, "kinetic_energy_and_motion": "Pb 86%"}, {"frequency_cm-1": 140, "symmetry": "Bg", "area_percent_of_strongest": 3, "kinetic_energy_and_motion": "Pb 70%, O 30%"}, {"frequency_cm-1": 149, "symmetry": "Bg", "area_percent_of_strongest": 9, "kinetic_energy_and_motion": "O 55%, Pb 45%"}, {"frequency_cm-1": 156, "symmetry": "Ag", "area_percent_of_strongest": 2, "kinetic_energy_and_motion": "Pb 81%, O 19%"}, {"frequency_cm-1": 172, "symmetry": "Bg", "area_percent_of_strongest": 8, "kinetic_energy_and_motion": "O 81%, Pb 19%"}, {"frequency_cm-1": 181, "symmetry": "Ag", "area_percent_of_strongest": 3, "kinetic_energy_and_motion": "O 75%, Pb 25%"}, {"frequency_cm-1": 208, "symmetry": "Ag", "area_percent_of_strongest": 5, "kinetic_energy_and_motion": "O 94%"}, {"frequency_cm-1": 213, "symmetry": "Bg", "area_percent_of_strongest": "<1", "kinetic_energy_and_motion": "Pb 73%, O 27%"}, {"frequency_cm-1": 258, "symmetry": "Ag", "area_percent_of_strongest": 21, "kinetic_energy_and_motion": "O 99%"}, {"frequency_cm-1": 268, "symmetry": "Bg", "area_percent_of_strongest": 3, "kinetic_energy_and_motion": "O 95%"}, {"frequency_cm-1": 312, "symmetry": "Ag", "area_percent_of_strongest": 13, "kinetic_energy_and_motion": "O 97%; stretches Pb–O"}, {"frequency_cm-1": 336, "symmetry": "Bg", "area_percent_of_strongest": 10, "kinetic_energy_and_motion": "O 98%; stretches Pb–O"}, {"frequency_cm-1": 340, "symmetry": "Ag", "area_percent_of_strongest": 12, "kinetic_energy_and_motion": "O 100%; stretches Pb–O"}, {"frequency_cm-1": 387, "symmetry": "Ag", "area_percent_of_strongest": 1, "kinetic_energy_and_motion": "O 97%; stretches Pb–O"}, {"frequency_cm-1": 393, "symmetry": "Bg", "area_percent_of_strongest": 3, "kinetic_energy_and_motion": "O 98%; stretches Pb–O"}, {"frequency_cm-1": 401, "symmetry": "Bg", "area_percent_of_strongest": 3, "kinetic_energy_and_motion": "O 98%; stretches Pb–O"}, {"frequency_cm-1": 462, "symmetry": "Ag", "area_percent_of_strongest": 6, "kinetic_energy_and_motion": "O 96%; stretches Pb–O"}, {"frequency_cm-1": 467, "symmetry": "Bg", "area_percent_of_strongest": 1, "kinetic_energy_and_motion": "O 98%; stretches Pb–O"}, {"frequency_cm-1": 476, "symmetry": "Bg", "area_percent_of_strongest": "<1", "kinetic_energy_and_motion": "O 96%; stretches Pb–O"}, {"frequency_cm-1": 518, "symmetry": "Ag", "area_percent_of_strongest": 2, "kinetic_energy_and_motion": "O 98%; stretches Pb–O"}, {"frequency_cm-1": 527, "symmetry": "Ag", "area_percent_of_strongest": 100, "kinetic_energy_and_motion": "O 98%; stretches Pb–O"}, {"frequency_cm-1": 565, "symmetry": "Bg", "area_percent_of_strongest": 3, "kinetic_energy_and_motion": "O 99%; stretches Pb–O"}], "optical_modes_by_where_symmetry_allows_them": {"Raman": "15Ag + 15Bg", "infrared": "14Au + 13Bu"}, "mean_electronic_permittivity": 6.52}, "structure": {"cell": {"a": 7.601, "b": 5.673, "c": 7.879, "beta": 113.02}, "sites": [["Pb", "4e", 0.0871, 0.2457, 0.1165], ["Pb", "4e", 0.3876, 0.7423, 0.8499], ["O", "4e", 0.0629, 0.0697, 0.3584], ["O", "4e", 0.1907, 0.5899, 0.551], ["O", "4e", 0.3677, 0.1272, 0.7621]], "relaxed_in": "r²SCAN", "starting_structure": "a calculated one from the Materials Project"}, "ground_state": {"method": "r²SCAN", "program": "dft", "energy_above_hull_meV_per_atom": 9, "magnetic_order": "none"}, "notes_on_the_results": {"notes": ["Its lines under 50 cm⁻¹ aren't counted among the strongest, in the shares or in the efficiencies. They lie close to the laser's own line, and their areas go nearly as the inverse square of an unsure frequency. As calculated, and in percent of the strongest line above 50 cm⁻¹, the area is 4 at 41 cm⁻¹.", "In the vibration at 527 cm⁻¹, with the largest move of an atom taken as 0.1 Å, the first-order changes of length include −0.05 to +0.10 Å for Pb–O (2.11 to 2.44 Å long, and changing most at 2.11).", "For the three strongest lines above 50 cm⁻¹, the sites with at least 15% of the kinetic energy are: O3 (60%) and O2 (37%) in the Ag line at 527 cm⁻¹; Pb2 (94%) in the Ag line at 68 cm⁻¹; Pb2 (86%) in the Ag line at 72 cm⁻¹. An element's sites are numbered in the structure's order.", "With a least direct gap of only 1.53 eV in r²SCAN, the Raman strengths are rough, and in our test a gap of 1.2 eV gave ZnO the wrong strongest line. They grow fast as a gap narrows, so any error in the gap shows in them, and a laser of 2.33 eV that is near the real gap, or above it, gives other strengths, by resonance.", "A separate calculation of its harmonic spectrum, by frozen waves, found no imaginary mode at its own wavevectors.", "The remaining notes are on the crystal's structure and ground state.", "Learned potentials relaxed some other structures of this formula and put them higher, and DFT didn't calculate them, so one may still be lower."]}, "run_times": {"this_property": ["r²SCAN DFPT Γ-point phonons, permittivity and Born charges with their ground state (20 atoms, 60 k-points, further k-points of its own for the field's response): 88 s on 16 vCPUs (AMD EPYC).", "r²SCAN DFPT Raman tensors and χ⁽²⁾ with their ground state (20 atoms, 36 k-points, further k-points of its own for the field's response): 3.3 min on 16 vCPUs (AMD EPYC).", "Together these used 76 vCPU-minutes."]}}